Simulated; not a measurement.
{"formula": "Cs3InBi2", "space_group": "Ibam", "property": "band gap under pressure", "method": {"name": "r²SCAN+rVV10, from cells of slightly less and more volume with the shape and atoms relaxed, at 0 K", "program": "dft", "known_error": "In our tests of r²SCAN on nine mostly stiff crystals without moments, the gap's dE/d ln V was on average 1.0 eV from the measured one and its dE/dP 7 meV per GPa, though a soft crystal's error per GPa can be many times that."}, "notes": ["The remaining notes are on the crystal's structure and ground state.", "The ground state's two gaps alone don't show whether spin–orbit coupling has inverted the bands.", "Without spin–orbit coupling, the gap in r²SCAN+rVV10 of a compound of Pb, Bi or Po can be far wider than the real one, as it is in PbTe and Bi₂Te₃.", "With spin–orbit coupling a gap in r²SCAN+rVV10 is usually too narrow, unless the bands are inverted, so it needn't be nearer the real one than the gap without."], "caution": "Some of these results are doubtful; see the notes after them.", "values": {"gap_slope_with_pressure_meV_per_GPa": 188, "gap_slope_with_log_volume_eV": -2.06, "least_direct_gap_slope_with_log_volume_eV": -2.06, "hydrostatic_bulk_modulus_GPa": 10.9}, "structure": {"cell": {"a": 9.006, "b": 16.504, "c": 7.787}, "sites": [["Cs", "4a", 0, 0, 0.25], ["Cs", "8j", 0.2205, 0.3311, 0], ["In", "4b", 0.5, 0, 0.25], ["Bi", "8j", 0.1806, 0.5977, 0]], "relaxed_in": "r²SCAN+rVV10", "starting_structure": "a calculated one from the Alexandria database"}, "ground_state": {"method": "r²SCAN+rVV10", "program": "dft", "energy_above_hull_meV_per_atom": 16, "band_gap_eV": 0.48, "band_gap_with_spin_orbit_eV": 0.21, "magnetic_order": "none"}, "notes_on_the_results": {"notes": ["With 2% less and more volume (steps of 0.02 in ln V), and the shape and atoms relaxed, the pressure changes by +0.23 and −0.21 GPa, which is a bulk modulus of 10.9 GPa. Each 1% of volume changes a by 0.57%, b by 0.17% and c by 0.26%.", "The r²SCAN+rVV10 gap changes by +43 meV when squeezed and by −40 meV when stretched, so dE/d ln V is −2.06 eV and dE/dP is 188.2 meV per GPa.", "The least direct gap changes by +42 meV when squeezed and by −40 meV when stretched, so its dE/d ln V is −2.06 eV and its dE/dP is 187.9 meV per GPa.", "Spin–orbit coupling more than halves the gap in r²SCAN+rVV10, so these values, which leave it out, may be far off."]}, "run_times": {"this_property": ["r²SCAN+rVV10 relaxation in a fixed cell, 6 runs (12 atoms, 75 k-points): from 13 s (1 step) to 27 s (3 steps) on 16 vCPUs (Intel Xeon), summing to 1.9 min.", "r²SCAN+rVV10 single point with band energies, 3 runs (12 atoms, 48 k-points, bands at 22 k-points): 9 to 15 s each on 16 vCPUs (Intel Xeon), summing to 37 s.", "Together these used 41 vCPU-minutes."]}}